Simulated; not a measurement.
{"formula": "BiCuSnTe3", "space_group": "P2_1/m", "property": "Mössbauer parameters", "of": {"nucleus": "119Sn"}, "method": {"name": "r²SCAN+rVV10", "program": "dft", "known_error": "In our tests its isomer shifts missed 27 measured ones by 0.12 mm/s on average, and its splittings were typically a quarter off, and too large for tin(II)."}, "notes": ["The parameters are for atoms at rest. Velocities are for the γ ray of 23.87 keV. The splitting has the sign of eQVzz, for the excited level's tabulated quadrupole moment Q of −132 mb (Stone, IAEA, INDC(NDS)-0833, 2021).", "The isomer shift is against CaSnO₃ or SnO₂, from the density at the nucleus by a straight line that is fitted to the measured shifts of 27 sites. How well it ranks similar crystals hasn't been tested.", "Spin–orbit coupling is left out, which can move the gradients at and beside Bi, Sn and Te. In our tests it moved some heavy elements' by next to nothing, and Bi's in Bi₂Se₃ by over half.", "The remaining notes are on the crystal's structure and ground state.", "r²SCAN+rVV10 puts Cu's and Ag's filled d levels too high, so such a compound's gap is typically 0.6 to 1.1 eV too narrow, and can close."], "values": {"sites": {"Sn": {"isomer_shift_mm_per_s": 3.41, "quadrupole_splitting_mm_per_s": 0.33, "Vzz_1e21_V_per_m2": -3.93, "asymmetry": 0.35, "Vzz_axis": "towards a neighbouring Te"}}}, "structure": {"cell": {"a": 9.102, "b": 4.321, "c": 9.613, "beta": 103.94}, "sites": [["Bi", "2e", 0.1595, 0.25, 0.1647], ["Cu", "2e", 0.5697, 0.25, 0.5161], ["Sn", "2e", 0.6647, 0.25, 0.1851], ["Te", "2e", 0.0753, 0.25, 0.815], ["Te", "2e", 0.2757, 0.25, 0.4875], ["Te", "2e", 0.5902, 0.25, 0.8613]], "relaxed_in": "r²SCAN+rVV10", "starting_structure": "a calculated one from the Alexandria database"}, "ground_state": {"method": "r²SCAN+rVV10", "program": "dft", "energy_above_hull_meV_per_atom": 70, "magnetic_order": "none"}, "notes_on_the_results": {"notes": ["By Löwdin's projections, Sn's valence shell holds 1.87 s and 1.98 p electrons, of which the p orbital along the axis of Vzz holds 0.68 electrons, and the two across it 0.65 each on average. These counts move charge from anions to cations, so they compare only between sites with like neighbours, and to about 0.03 electron. In our tests an imbalance of under 0.2 electron followed the gradient poorly. In a few test crystals an s electron was worth about +3.6 mm/s of shift, and a p electron −0.4."]}, "run_times": {"this_property": ["r²SCAN+rVV10 single point with electric field gradients, 2 runs (12 atoms): 17 s (240 k-points) and 34 s (528 k-points) on 16 vCPUs (AMD EPYC).", "r²SCAN+rVV10 single point (12 atoms, 240 k-points): 28 s on 16 vCPUs (AMD EPYC).", "Together these used 21 vCPU-minutes."]}}